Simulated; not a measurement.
{"formula": "YHfGa3", "space_group": "Cmcm", "property": "Bader charges", "method": {"name": "r²SCAN, with Bader's analysis of the density", "program": "our DFT code", "known_error": "In our tests on over 100 crystals, our DFT code's and VASP's mean charges of an element differed by 0.01 e in the median, and by about 0.3 e at most, in perchlorates, where our DFT code's match a calculation with all the electrons."}, "notes": ["Sites are numbered by element in the order of the structure's list, and are given only where an element's atoms differ by 0.05 e or more.", "A Bader charge is not an oxidation state: in a salt it's usually smaller, and in an alloy it also counts how the atoms share the space.", "Our own script averages the atoms' charges, and gives any maximum of the density on a bond between two like atoms of a non-metal or metalloid to those atoms.", "Electrons between the atoms, as in an electride, count as an atom's unless the density has a maximum there.", "The values leave out spin–orbit coupling."], "structure": {"cell": {"a": 3.992, "b": 24.753, "c": 3.999}, "sites": [["Y", "4c", 0, 0.0761, 0.25], ["Hf", "4c", 0, 0.7929, 0.25], ["Ga", "4c", 0, 0.3763, 0.25], ["Ga", "4c", 0, 0.4745, 0.25], ["Ga", "4c", 0, 0.6825, 0.25]], "relaxed_in": "r²SCAN", "starting_structure": "a calculated one from the Alexandria database"}, "values": {"mean_charges_e": {"Y": 1.63, "Hf": 1.37, "Ga": -1.0}, "charges_of_unlike_sites_e": {"Ga1": -0.97, "Ga2": -0.8, "Ga3": -1.23}, "mean_basin_volumes_Å3": {"Y": 16.1, "Hf": 17.2, "Ga": 21.8}}, "ground_state": {"method": "r²SCAN", "program": "our DFT code", "energy_above_hull_meV_per_atom": 47, "magnetic_order": "none"}, "run_times": {"this_property": ["Our DFT code, r²SCAN single point with Bader charges (10 atoms, 560 k-points): 17 s on 16 vCPUs (AMD EPYC)."]}}